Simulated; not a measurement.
{"formula": "CaCuAl4", "space_group": "Cmcm", "property": "Bader charges", "method": {"name": "r²SCAN, with Bader's analysis of the density", "program": "our DFT code", "known_error": "In our tests on over 100 crystals, our DFT code's and VASP's mean charges of an element differed by 0.01 e in the median, and by about 0.3 e at most, in perchlorates, where our DFT code's match a calculation with all the electrons."}, "notes": ["Sites are numbered by element in the order of the structure's list, and are given only where an element's atoms differ by 0.05 e or more.", "A Bader charge is not an oxidation state: in a salt it's usually smaller, and in an alloy it also counts how the atoms share the space.", "Our own script averages the atoms' charges, and gives any maximum of the density on a bond between two like atoms of a non-metal or metalloid to those atoms.", "Electrons between the atoms, as in an electride, count as an atom's unless the density has a maximum there."], "structure": {"cell": {"a": 4.09, "b": 15.437, "c": 6.793}, "sites": [["Ca", "4c", 0, 0.3801, 0.25], ["Cu", "4c", 0, 0.7289, 0.25], ["Al", "4a", 0, 0, 0], ["Al", "4c", 0, 0.5734, 0.25], ["Al", "8f", 0, 0.1849, 0.0557]], "relaxed_in": "r²SCAN", "starting_structure": "a calculated one from the Alexandria database"}, "values": {"mean_charges_e": {"Ca": 1.28, "Cu": -2.89, "Al": 0.4}, "charges_of_unlike_sites_e": {"Al1": -0.3, "Al2": 0.21, "Al3": 0.85}, "mean_basin_volumes_Å3": {"Ca": 13.4, "Cu": 26.9, "Al": 16.7}}, "ground_state": {"method": "r²SCAN", "program": "our DFT code", "energy_above_hull_meV_per_atom": 24, "magnetic_order": "none"}, "run_times": {"this_property": ["Our DFT code, r²SCAN single point with Bader charges (12 atoms, 480 k-points): 15 s on 16 vCPUs (AMD EPYC)."]}}